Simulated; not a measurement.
{"formula": "Ti3Cu2Au", "space_group": "P4mm", "property": "magnetic ground state among collinear orders", "method": {"name": "r²SCAN", "program": "dft", "known_error": "On metals with no moment on V to Ni or in an f shell in our tests, it told rightly whether a magnet has a net moment or is an antiferromagnet in 4 of 7, gave moments to 7 of 18 that have no magnetic order, and made weak magnets' moments several times too large. Its competing phases and elements may have used any of our builds. Put on one zero, their energies agreed within 0.13 meV per atom in nine of ten, but about one magnetic run in fifty ended in another state."}, "notes": ["The moments are spins alone, and a site's is that within a sphere whose radius is about 0.4 of its atom's shortest bond.", "A label such as Ti1 counts that element's sites, in the structure's order.", "The values with spin–orbit coupling rest on a further run, with no atom moved and the spins started along c. All the others leave it out.", "r²SCAN can give a metal moments that are too large, or that the real one lacks, and can choose the wrong order."], "caution": "Some of these results are doubtful; see the notes after them.", "values": {"magnetic_order": "antiferromagnetic", "kind_of_order_is_decided_in_this_method": false, "net_moment_μB_per_formula_unit": 0.0, "site_moments_μB": {"Ti1": [0.49, -0.49], "Ti2": [0.04, -0.04], "Cu2": [0.05, -0.05]}, "with_spin_orbit": {"sizes_of_spin_moments_μB": {"Ti": {"from": 0.01, "to": 0.49}}}, "without_it_on_the_same_k_points": {"sizes_of_spin_moments_μB": {"Ti": {"from": 0.01, "to": 0.5}}}, "list_of_orders": [{"order": "the ground state's order", "energy_meV_per_magnetic_atom": -1.2}, {"order": "parallel spins", "energy_meV_per_magnetic_atom": 0}, {"order": "spins opposed in 1/4 of the Ti1–Ti1 pairs at 3.17 Å and half at 4.48 Å", "energy_meV_per_magnetic_atom": 15.3}]}, "structure": {"cell": {"a": 3.166, "c": 9.082}, "sites": [["Ti", "1a", 0, 0, 0], ["Ti", "1a", 0, 0, 0.3305], ["Ti", "1b", 0.5, 0.5, 0.5164], ["Cu", "1a", 0, 0, 0.6672], ["Cu", "1b", 0.5, 0.5, 0.1688], ["Au", "1b", 0.5, 0.5, 0.8313]], "relaxed_in": "r²SCAN", "starting_structure": "a calculated one from the Open Quantum Materials Database"}, "ground_state": {"method": "r²SCAN", "program": "dft", "energy_above_hull_meV_per_atom": 80}, "notes_on_the_results": {"notes": ["By their coarse meshes of k-points, the list's energies can be several meV off.", "The magnetic order is undecided, since the lowest states are too close to rank with confidence. One of them has a net moment of 0.7 μB per formula unit, and the values are for another. Spins are parallel out to 8.95 Å, and opposed in all of the Ti1–Ti1 pairs at 9.08 Å and in none at 9.50 Å. The spins form alternating (001) layers, 9.1 Å apart.", "This is the lowest state found from ten collinear starts. The list's distances and energies, per magnetic atom, are from rougher runs with fewer k-points, on the structure relaxed from parallel spins. With the full k-points, and relaxed only where that promised a gain, this state lies 2.4 meV per magnetic atom below parallel spins. Relaxing this order promised next to no gain, so its structure is the one to which the parallel start relaxed. The list leaves out further states, from +22 up. The atoms that count as magnetic here are 1/3 of the Ti."]}}